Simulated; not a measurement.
{"formula": "Cs2LiVF6", "space_group": "C2/m", "property": "electric field gradients and quadrupole couplings", "method": {"name": "r²SCAN+U (U = 1 eV on V)", "program": "dft", "known_error": "In our tests on 74 crystals, none a known magnet or with a U, 83 quadrupole couplings lay typically 10% from the measured ones, but small ones can be far off, and in four salts with nearly degenerate d orbitals Fe's Mössbauer splittings were mostly 1.6 to 3 times too large."}, "notes": ["The gradients are for atoms at rest. Vzz is the tensor's principal value of largest size. A coupling is the size of eQVzz/h, for the isotope's tabulated quadrupole moment Q (Stone, IAEA, INDC(NDS)-0833, 2021). A site's number counts its element's sites in the structure's order.", "The gradients are those of the magnetic state, whose order, uneven filling of the orbitals or slight distortion can give a site a gradient or an asymmetry that the structure's symmetry forbids. Where it makes a site's atoms differ, the largest is given. An NQR line leaves out the hyperfine field of that order, which would split it.", "The remaining notes are on the crystal's structure and ground state.", "In our tests on five chlorides and bromides, the gap in r²SCAN with a U was up to 1.5 eV too narrow. We have tested no fluoride, whose gap may be several eV too narrow.", "r²SCAN+U can choose the wrong magnetic order, or give one to a crystal that really has none.", "With a U, an order of the d orbitals can distort a crystal far more than it really does."], "caution": "The crystal's structure or ground state is in some doubt; see the notes after the results.", "values": {"sites": {"Cs": {"Vzz_1e21_V_per_m2": 3.75, "asymmetry": 0.3, "isotope": "133Cs", "quadrupole_coupling_size_MHz": 0.311, "highest_NQR_line_MHz": 0.066}, "Li": {"Vzz_1e21_V_per_m2": 0.116, "asymmetry": 0.35, "isotope": "7Li", "quadrupole_coupling_size_MHz": 0.112, "highest_NQR_line_MHz": 0.057}, "V": {"Vzz_1e21_V_per_m2": -8.61, "asymmetry": 0.71, "Vzz_axis": "at 66° to its shortest bond (to F)", "isotope": "51V", "quadrupole_coupling_size_MHz": 10.8, "highest_NQR_line_MHz": 2.2}, "F1": {"Vzz_1e21_V_per_m2": 5.43, "asymmetry": 0.5}, "F2": {"Vzz_1e21_V_per_m2": 5.01, "asymmetry": 0.26}}}, "structure": {"cell": {"a": 10.875, "b": 6.216, "c": 5.099, "beta": 90.23}, "sites": [["Cs", "4i", 0.333, 0, 0.2241], ["Li", "2a", 0, 0, 0], ["V", "2c", 0, 0, 0.5], ["F", "4i", 0.1399, 0, 0.745], ["F", "8j", 0.0704, 0.2118, 0.2672]], "relaxed_in": "r²SCAN+U (U = 1 eV on V)", "starting_structure": "a calculated one, made by putting other elements into a structure from the Materials Project or the Crystallography Open Database and relaxing it with the learned potential PET-OMat"}, "ground_state": {"method": "r²SCAN+U", "program": "dft", "energy_above_hull_meV_per_atom": 14, "magnetic_order": "ferromagnetic", "kind_of_order_is_decided_in_this_method": false}, "notes_on_the_results": {"notes": ["By Löwdin's projections, V's d orbitals hold 3.13 electrons, and dxy + dx²−y² − (dxz + dyz)/2 − dz² is −0.53, with z along the axis of Vzz. These counts move charge from anions to cations, so they compare only between sites with like neighbours, and to about 0.03 electron. A positive imbalance makes Vzz more positive, but uneven p orbitals, which aren't counted, often outweigh it.", "The remaining notes are on the crystal's structure and ground state.", "The crystal's structure is within 0.1 Å of space group P-3m1.", "The crystal's relaxation began in space group P-3m1 with 10 atoms in the primitive cell, and didn't keep that symmetry.", "The magnetic order is undecided, since the lowest states are too close to rank with confidence.", "The gap depends on the order: in r²SCAN+U and on the same k-points, another state, with opposed spins and no net moment, has a gap that is 0.08 eV wider.", "The electrons with a U may settle in several states, and this is the lowest that a search found in this cell."]}, "run_times": {"this_property": ["r²SCAN+U single point with electric field gradients (10 atoms, 240 k-points, spin-polarised): 22 s on 16 vCPUs (Intel Xeon).", "r²SCAN+U single point (10 atoms, 240 k-points, spin-polarised): 17 s on 16 vCPUs (AMD EPYC).", "Together these used 10 vCPU-minutes."]}}